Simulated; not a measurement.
{"formula": "ZnSb2O4", "space_group": "P4_2/mbc", "property": "orbital make-up of the electronic states", "method": {"name": "r²SCAN, with Löwdin's projections of the states", "program": "our DFT code", "known_error": "In our tests on 61 crystals, our DFT code and VASP agreed within 0.05 eV on a centre and 1 point on a share nine times in ten, but another choice of orbitals often changes a share by 10 to 60% of itself, and typically moves a centre by 0.1 eV, or by 0.3 for an early metal's d and 0.7 for a metal's p."}, "notes": ["Our DFT code projects the states on free atoms' orbitals, made orthogonal by Löwdin's method, and our own script averages over energy, so counts and shares are approximate.", "A shell's centre is the mean energy of the middle 80% of its filled states, over all its element's atoms, and its marks are the means around their 10% and 90% points. Its count includes its share of the bonds, so a formally empty shell has one too.", "What a shell has below the lowest energy that is counted, as in the 2s bands of N, O and F, is left out, so its count can be short.", "In our tests against measurement (in arXiv:1505.05245 and arXiv:2007.11150), r²SCAN put the d states of Zn and Cd 1.6 to 3.2 eV too high.", "Energies are from the valence-band top, and states are counted down to −12 eV, or −17 for Zn 3d and Sb 5s. A shell may have gaps between its marks, so its centre is a mean and needn't be a level. Weight in a distant band can pull a mark far out, and the centre too.", "The shares of the highest filled and the lowest empty state are means over any states that are degenerate with them. Those within 0.3 eV can differ, since a flatter band nearby can outweigh that state.", "The rest of the states lies in shells that aren't named, such as most elements' outer s, or in no orbital, as between the atoms. Most metals' empty p shells aren't projected on, so their neighbours' counts and shares take in part of that weight.", "These states are calculated without spin–orbit coupling, which would split Sb 5p.", "The remaining notes are on the crystal's structure and ground state.", "The gap in r²SCAN is typically 20 to 30% too narrow, by our tests."], "caution": "The crystal's structure or ground state is in some doubt; see the notes after the results.", "structure": {"cell": {"a": 8.559, "c": 5.949}, "sites": [["Zn", "4d", 0, 0.5, 0.25], ["Sb", "8h", 0.1633, 0.1782, 0], ["O", "8g", 0.1806, 0.6806, 0.25], ["O", "8h", 0.138, 0.4043, 0]], "relaxed_in": "r²SCAN", "starting_structure": "a measured one from the Crystallography Open Database"}, "values": {"filled_shells": {"Zn 3d": {"electrons_per_atom": 9.9, "centre_eV": -4.22, "lower_mark_eV": -5.2, "upper_mark_eV": -2.1}, "Sb 5s": {"electrons_per_atom": 1.5, "centre_eV": -6.11, "lower_mark_eV": -9.3, "upper_mark_eV": -0.7}, "Sb 5p": {"electrons_per_atom": 1.6, "centre_eV": -3.37, "lower_mark_eV": -5.7, "upper_mark_eV": -0.7}, "O 2p": {"electrons_per_atom": 5.1, "centre_eV": -3.06, "lower_mark_eV": -6.5, "upper_mark_eV": -0.7}}, "shares_within_0.3_eV_of_the_valence_band_top_percent": {"O 2p": 66, "Sb 5s": 12, "Sb 5p": 11, "Zn 3d": 9, "the rest": 2}, "shares_within_0.3_eV_of_the_conduction_band_bottom_percent": {"Sb 5p": 66, "O 2p": 17, "Sb 5s": 1, "the rest": 16}, "shares_of_the_highest_filled_state_percent": {"O 2p": 56, "Sb 5s": 23, "Sb 5p": 18, "Zn 3d": 1, "the rest": 2}, "shares_of_the_lowest_empty_state_percent": {"Sb 5p": 60, "O 2p": 21, "Zn 3d": 1, "the rest": 19}}, "ground_state": {"method": "r²SCAN", "program": "our DFT code", "energy_above_hull_meV_per_atom": 0, "magnetic_order": "none"}, "notes_on_the_results": {"notes": ["The remaining notes are on the crystal's structure and ground state.", "Learned potentials relaxed some other structures of this formula and put them higher, and DFT didn't calculate them, so one may still be lower."]}, "run_times": {"this_property": ["Our DFT code, r²SCAN single point with density of states (28 atoms, 45 k-points, 490-point k-mesh for the density of states): 28 s on 16 vCPUs (AMD EPYC)."]}}